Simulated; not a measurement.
{"formula": "CaSc2S3", "space_group": "P-3m1", "property": "Bader charges", "method": {"name": "r²SCAN, with Bader's analysis of the density", "program": "our DFT code", "known_error": "In our tests on over 100 crystals, our DFT code's and VASP's mean charges of an element differed by 0.01 e in the median, and by about 0.3 e at most, in perchlorates, where our DFT code's match a calculation with all the electrons."}, "notes": ["Sites are numbered by element in the order of the structure's list, and are given only where an element's atoms differ by 0.05 e or more.", "A Bader charge is not an oxidation state: in a salt it's usually smaller, and in an alloy it also counts how the atoms share the space.", "Our own script averages the atoms' charges, and gives any maximum of the density on a bond between two like atoms of a non-metal or metalloid to those atoms.", "Electrons between the atoms, as in an electride, count as an atom's unless the density has a maximum there."], "structure": {"cell": {"a": 3.786, "c": 9.287}, "sites": [["Ca", "1a", 0, 0, 0], ["Sc", "2d", "1/3", "2/3", 0.3515], ["S", "1b", 0, 0, 0.5], ["S", "2d", "1/3", "2/3", 0.8157]], "relaxed_in": "r²SCAN", "starting_structure": "a calculated one from the Open Quantum Materials Database"}, "values": {"mean_charges_e": {"Ca": 1.46, "Sc": 1.64, "S": -1.58}, "charges_of_unlike_sites_e": {"S1": -1.7, "S2": -1.53}, "mean_basin_volumes_Å3": {"Ca": 12.7, "Sc": 11.0, "S": 26.9}}, "ground_state": {"method": "r²SCAN", "program": "our DFT code", "energy_above_hull_meV_per_atom": 26, "magnetic_order": "none"}, "run_times": {"this_property": ["Our DFT code, r²SCAN single point with Bader charges (6 atoms, 882 k-points): 14 s on 4 vCPUs (AMD EPYC)."]}}